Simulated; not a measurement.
{"formula": "Ti4FeRu", "space_group": "Amm2", "property": "plasma frequency and Fermi velocity", "method": {"name": "r²SCAN", "program": "Our DFT code and BoltzTraP2 26.3.1", "known_error": "In our tests on 28 metals, its plasma frequencies missed the measured ones by 13% in the median and were mostly too high, most of all in the magnets Fe and FeSn, at 1.7 and 2.6 times the measured."}, "notes": ["BoltzTraP2 interpolated the bands from 504 irreducible k-points. The sums over the Fermi surface are at 300 K, without spin–orbit coupling. The plasma frequency is Drude's, unscreened. All electrons are taken to have one mean free path λ, which isn't calculated. Correlations that make electrons heavier are left out.", "These are the figures of the magnetic order that is given, and can change much with that order.", "The remaining notes are on the crystal's structure and ground state.", "r²SCAN puts the magnetic metals Cr, Fe and Co too low in energy beside many of their compounds, so one that has been made can seem unstable, most of all where that element is among its competing phases.", "r²SCAN can give a metal moments that are too large, or that the real one lacks, and can choose the wrong order."], "caution": "The crystal's structure or ground state is in some doubt; see the notes after the results.", "structure": {"cell": {"a": 4.393, "b": 3.075, "c": 13.169}, "sites": [["Ti", "2a", 0, 0, 0], ["Ti", "2a", 0, 0, 0.3075], ["Ti", "2b", 0.5, 0, 0.1502], ["Ti", "2b", 0.5, 0, 0.4663], ["Fe", "2a", 0, 0, 0.6505], ["Ru", "2b", 0.5, 0, 0.81]], "relaxed_in": "r²SCAN", "starting_structure": "a calculated one from the Open Quantum Materials Database"}, "values": {"plasma_frequency_eV": 3.1, "rms_fermi_velocity_1e5_m_per_s": 2.78, "resistivity_times_mean_free_path_1e-16_ohm_m2": 15.7, "lowest_plasma_frequency_eV": 2.04, "highest_plasma_frequency_eV": 3.95, "resistivity_times_mean_free_path_along_best_axis_1e-16_ohm_m2": 9.65, "resistivity_times_mean_free_path_along_worst_axis_1e-16_ohm_m2": 35.7}, "ground_state": {"method": "r²SCAN", "program": "our DFT code", "energy_above_hull_meV_per_atom": 28, "magnetic_order": "antiferromagnetic", "kind_of_order_is_decided_in_this_method": false}, "repeats": [{"of": "a sum over the Fermi surface", "report": ["Fermi surface at 300 K, on the structure that our DFT code relaxed, by BoltzTraP2 on VASP's bands in r²SCAN without spin–orbit coupling.", "The plasma frequency is 3.95 eV along b, 3.00 along a and 2.03 along c, with a root mean square of 3.09. The root-mean-square velocity is 2.79 × 10⁵ m/s. On its own k-mesh and at 300 K, this sum has 0.70 states per eV and atom at the Fermi level.", "With one mean free path for all electrons, the resistivity times that path is 9.68 × 10⁻¹⁶ Ω m² along b, 16.9 along a and 36.1 along c, with a harmonic mean of 15.8.", "Each run chooses its own uniform k-mesh, which here has 3,000 points, so part of any difference from another run may be the mesh's."], "run_times": {"this_calculation": ["BoltzTraP2, band interpolation and Boltzmann transport, 3 runs (12 atoms, 20 bands): from 6 s (219 irreducible k-points) to 7 s (90 irreducible k-points) on 4 vCPUs, summing to 19 s."]}}], "notes_on_the_results": {"notes": ["The plasma frequency is 3.95 eV along b, 3.01 along a and 2.04 along c, with a root mean square of 3.10. On their own k-mesh, these sums have 0.71 states per eV and atom at the Fermi level.", "The resistivity times λ is 9.65 × 10⁻¹⁶ Ω m² along b, 16.8 along a and 35.7 along c, with a harmonic mean of 15.7.", "The remaining notes are on the crystal's structure and ground state.", "The magnetic order is undecided, since the lowest states are too close to rank with confidence."]}, "run_times": {"this_property": ["Our DFT code, r²SCAN single point with band energies, 5 runs (12 atoms, 486 k-points, spin-polarised): from 58 s (bands at 90 k-points) to 2.0 min (bands at 504 k-points) on 16 vCPUs (AMD EPYC), summing to 7.6 min.", "BoltzTraP2, band interpolation and Boltzmann transport, 3 runs (12 atoms, 20 bands): from 4 s (90 irreducible k-points) to 9 s (504 irreducible k-points) on 4 vCPUs (Intel Xeon), summing to 20 s.", "Together these used 2.0 vCPU-hours."]}}